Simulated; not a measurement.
{"formula": "Ga2Hf5N3", "space_group": "R-3m", "property": "surface energy and work function", "of": {"face": "(1 0 -1 1)", "terminations": ["Ga, with Hf at 0.80 Å, Hf at 1.04 Å, N at 1.65 Å, N at 2.04 Å and Hf at 2.49 Å beneath it as cut", "Hf, with N at 0.99 Å, Ga at 1.72 Å, Hf at 1.98 Å and Hf at 2.51 Å beneath it as cut"]}, "method": {"name": "r²SCAN on a slab", "program": "dft", "known_error": "In our r²SCAN tests, work functions were 0.2 eV too low on average and up to 0.7 (37 faces of 16 crystals), and five elements' mean surface energies within 21% of measurement; compounds' are untested."}, "notes": ["The surface stress is rough: in our test on one face of a metal, it went from 0.8 to 1.9 N/m with the mesh and the thickness.", "The cut isn't flat, but goes round some atoms.", "The cut breaks 30.2 Hf–Hf (3.13 to 3.20 Å), 11.3 Hf–N (2.24 to 2.28 Å), 9.4 Ga–Hf (2.86 to 2.88 Å) and 7.6 Ga–Ga (3.19 Å) bonds per nm², for the two new faces together.", "The slab's two sides differ, so its energy and stress are their means, and any pair of numbers is in the order of the terminations.", "The slab is bare and stoichiometric. A learned potential (PET-OMat) chose its cut and starting positions, from which r²SCAN relaxed it, with its middle held. A reconstruction may have been missed, and no other thickness was tried.", "The values leave out spin–orbit coupling."], "values": {"mean_surface_energy_J_per_m2": 1.93, "work_function_eV": [3.65, 3.57], "mean_tensile_surface_stress_averaged_over_directions_N_per_m": 2.3, "outer_atoms_move_out_from_slab_middle_A": [{"Ga": -0.33}, {"Hf": -0.23}]}, "structure": {"cell": {"a": 3.19, "c": 49.683}, "sites": [["Ga", "6c", 0, 0, 0.0967], ["Hf", "3a", 0, 0, 0], ["Hf", "6c", 0, 0, 0.1922], ["Hf", "6c", 0, 0, 0.2806], ["N", "3b", 0, 0, 0.5], ["N", "6c", 0, 0, 0.3591]], "relaxed_in": "r²SCAN", "starting_structure": "a calculated one, made by putting other elements into a structure from the Materials Project or the Crystallography Open Database and relaxing it with the learned potential PET-OMat", "slab": {"atoms": 40, "thickness_A": 11.0, "surface_cell": {"a": 3.19, "b": 16.66, "gamma": 95.5}}}, "ground_state": {"method": "r²SCAN", "program": "dft", "energy_above_hull_meV_per_atom": 49, "magnetic_order": "none"}, "run_times": {"this_property": ["The learned potential PET-OMat, first guess at the structure, which DFT may not use (10 atoms): 11 s on 4 vCPUs (AMD EPYC).", "The learned potential PET-OMat, screening and relaxations of candidate slabs, 3 runs (at most 112 atoms): from 36 s (1 face) to 4.9 min (14 faces) on 16 vCPUs, summing to 6.6 min.", "r²SCAN relaxation in a fixed cell (40 atoms, 36 k-points, cell with vacuum, 6 steps): 3.2 min on 16 vCPUs (Intel Xeon).", "r²SCAN single point, 3 runs: from 2.1 min (10 atoms, 1,632 k-points) to 6.8 min (40 atoms, 68 k-points, cell with vacuum) on 4 vCPUs (Intel Xeon), summing to 11 min.", "r²SCAN relaxation in a fixed cell, 2 runs (10 atoms, 144 k-points, cell with vacuum, 3 steps): 15 to 29 s each on 4 vCPUs.", "r²SCAN relaxation in a fixed cell (40 atoms, 36 k-points, cell with vacuum, 6 steps): 89 s on 16 vCPUs (AMD EPYC).", "r²SCAN single point, 3 runs (10 atoms): from 25 s (289 k-points, cell with vacuum) to 96 s (1,156 k-points) on 4 vCPUs (Intel Xeon), summing to 2.6 min.", "r²SCAN single point (40 atoms, 68 k-points, cell with vacuum): 5.4 min on 16 vCPUs (Intel Xeon).", "Together these used 5.4 vCPU-hours.", "These runs were for 4 cuts of its faces together."]}}